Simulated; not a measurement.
{"formula": "Zr5GaSn3", "space_group": "P6_3/mcm", "property": "plasma frequency and Fermi velocity", "method": {"name": "r²SCAN", "program": "The DFT code and BoltzTraP2 26.3.1", "known_error": "In our tests on 28 metals, its plasma frequencies missed the measured ones by 13% in the median and were mostly too high, most of all in the magnets Fe and FeSn, at 1.7 and 2.6 times the measured."}, "notes": ["BoltzTraP2 interpolated the bands from 324 irreducible k-points. The sums over the Fermi surface are at 300 K, without spin–orbit coupling. The plasma frequency is Drude's, unscreened. All electrons are taken to have one mean free path λ, which isn't calculated. Correlations that make electrons heavier are left out."], "values": {"plasma_frequency_eV": 2.61, "rms_fermi_velocity_1e5_m_per_s": 2.97, "resistivity_times_mean_free_path_1e-16_ohm_m2": 23.8, "lowest_plasma_frequency_eV": 1.99, "highest_plasma_frequency_eV": 3.54, "resistivity_times_mean_free_path_along_best_axis_1e-16_ohm_m2": 14.6, "resistivity_times_mean_free_path_along_worst_axis_1e-16_ohm_m2": 34.5}, "structure": {"cell": {"a": 8.697, "c": 5.892}, "sites": [["Zr", "4d", "1/3", "2/3", 0], ["Zr", "6g", 0.2647, 0, 0.25], ["Ga", "2b", 0, 0, 0], ["Sn", "6g", 0.6111, 0, 0.25]], "relaxed_in": "r²SCAN", "starting_structure": "a measured one from the Crystallography Open Database"}, "ground_state": {"method": "r²SCAN", "program": "dft", "energy_above_hull_meV_per_atom": 0, "magnetic_order": "none"}, "notes_on_the_results": {"notes": ["The plasma frequency is 1.99 eV in the ab plane and 3.54 along c, with a root mean square of 2.61. On their own k-mesh, these sums have 0.63 states per eV and atom at the Fermi level.", "The resistivity times λ is 34.5 × 10⁻¹⁶ Ω m² in the ab plane and 14.6 along c, with a harmonic mean of 23.8."]}, "run_times": {"this_property": ["r²SCAN single point with band energies, 7 runs (18 atoms, 175 k-points): from 13 s (bands at 30 k-points) to 43 s (bands at 320 k-points) on 16 vCPUs (AMD EPYC), summing to 3.6 min.", "BoltzTraP2, band interpolation and Boltzmann transport, 4 runs (18 atoms, 8 bands): from 3 s (30 irreducible k-points) to 5 s (324 irreducible k-points) on 4 vCPUs (AMD EPYC), summing to 15 s.", "Together these used 59 vCPU-minutes."]}}